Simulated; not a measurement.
{"formula": "Hf6RuAl2", "space_group": "P-62m", "property": "plasma frequency and Fermi velocity", "method": {"name": "r²SCAN", "program": "The DFT code and BoltzTraP2 26.3.1", "known_error": "In our tests on 28 metals, its plasma frequencies missed the measured ones by 13% in the median and were mostly too high, most of all in the magnets Fe and FeSn, at 1.7 and 2.6 times the measured."}, "notes": ["BoltzTraP2 interpolated the bands from 285 irreducible k-points. The sums over the Fermi surface are at 300 K, without spin–orbit coupling. The plasma frequency is Drude's, unscreened. All electrons are taken to have one mean free path λ, which isn't calculated. Correlations that make electrons heavier are left out."], "values": {"plasma_frequency_eV": 3.49, "rms_fermi_velocity_1e5_m_per_s": 3.15, "resistivity_times_mean_free_path_1e-16_ohm_m2": 14.6, "lowest_plasma_frequency_eV": 2.19, "highest_plasma_frequency_eV": 5.19, "resistivity_times_mean_free_path_along_best_axis_1e-16_ohm_m2": 7.83, "resistivity_times_mean_free_path_along_worst_axis_1e-16_ohm_m2": 25.5}, "structure": {"cell": {"a": 7.941, "c": 3.274}, "sites": [["Hf", "3f", 0.396, 0, 0], ["Hf", "3g", 0.7377, 0, 0.5], ["Ru", "1a", 0, 0, 0], ["Al", "2d", "1/3", "2/3", 0.5]], "relaxed_in": "r²SCAN", "starting_structure": "a calculated one from the Alexandria database"}, "ground_state": {"method": "r²SCAN", "program": "dft", "energy_above_hull_meV_per_atom": 43, "magnetic_order": "none"}, "notes_on_the_results": {"notes": ["The plasma frequency is 2.19 eV in the ab plane and 5.19 along c, with a root mean square of 3.49. On their own k-mesh, these sums have 0.93 states per eV and atom at the Fermi level.", "The resistivity times λ is 25.5 × 10⁻¹⁶ Ω m² in the ab plane and 7.83 along c, with a harmonic mean of 14.6."]}, "run_times": {"this_property": ["r²SCAN single point with band energies (9 atoms, 300 k-points, bands at 56 k-points): 30 s on 4 vCPUs (AMD EPYC).", "r²SCAN single point with band energies, 4 runs (9 atoms, 300 k-points): from 13 s (bands at 132 k-points) to 36 s (bands at 320 k-points) on 16 vCPUs (AMD EPYC), summing to 1.7 min.", "BoltzTraP2, band interpolation and Boltzmann transport, 3 runs (9 atoms, 8 bands): from 4 s (56 irreducible k-points) to 4 s (285 irreducible k-points) on 4 vCPUs (AMD EPYC), summing to 12 s.", "Together these used 31 vCPU-minutes."]}}